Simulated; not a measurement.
{"formula": "Rb3NaAu2Bi2", "space_group": "Pm", "property": "refractive index and optical absorption", "method": {"name": "r²SCAN with spin–orbit coupling, by independent particles, with the shift that would give HSE06's gap without the coupling, and without excitons, local fields or phonons", "program": "dft", "known_error": "In our tests it missed 15 measured gaps of compounds of Tl, Pb or Bi by 0.4 eV on average, mostly too low, and eight refractive indices were 4% too high."}, "notes": ["Each transition is smeared by 0.1 eV, which limits how well an onset is placed.", "The remaining notes are on the crystal's structure and ground state.", "The ground state's two gaps alone don't show whether spin–orbit coupling has inverted the bands.", "Without spin–orbit coupling, the gap in r²SCAN+rVV10 of a compound of Pb, Bi or Po can be far wider than the real one, as it is in PbTe and Bi₂Te₃.", "With spin–orbit coupling a gap in r²SCAN+rVV10 is usually too narrow, unless the bands are inverted, so it needn't be nearer the real one than the gap without."], "caution": "Some of these results are doubtful; see the notes after them.", "structure": {"cell": {"a": 6.323, "b": 6.681, "c": 7.028, "beta": 108.37}, "sites": [["Rb", "1a", 0, 0, 0], ["Rb", "1a", 0.3696, 0, 0.6883], ["Rb", "1b", 0.0425, 0.5, 0.2869], ["Na", "1b", 0.6837, 0.5, 0.6044], ["Au", "2c", 0.5142, 0.2611, 0.1653], ["Bi", "1a", 0.7803, 0, 0.435], ["Bi", "1b", 0.2753, 0.5, 0.8515]], "relaxed_in": "r²SCAN+rVV10", "starting_structure": "a calculated one from the Open Quantum Materials Database"}, "values": {"refractive_index_at_long_wavelengths": 3.04, "electronic_permittivity": 9.26, "refractive_index_at_589_nm": 3.91, "refractive_index_at_589_nm_by_polarisation": {"at 32° from a": 2.82, "along b": 4.33, "at 50° from c": 4.38}, "birefringence_at_long_wavelengths": 0.695, "birefringence_at_589_nm": 1.559, "abbe_number": null, "onset_of_direct_absorption_at_1_per_μm_eV": 1.32, "onset_above_band_gap_eV": 0.51, "onset_of_direct_absorption_at_10_per_μm_eV": 1.67, "direct_absorption_at_589_nm_per_μm": 29, "efficiency_of_an_ideal_solar_cell_0.5_μm_thick_by_direct_absorption_percent": 18.0}, "ground_state": {"method": "r²SCAN+rVV10", "program": "dft", "energy_above_hull_meV_per_atom": 24, "magnetic_order": "none"}, "notes_on_the_results": {"notes": ["Every transition is moved up by 0.18 eV, which without the coupling would make the least direct gap 1.14 eV, as in HSE06. The coupling narrows r²SCAN's least direct gap by 0.06 eV, to 0.90 eV, which the shift makes 1.08 eV. It narrows r²SCAN's band gap by 0.26 eV, and the same change turns the 1.07 eV in HSE06 into 0.81 eV.", "Some polarisation reaches 1 per μm at 1.28 eV, and at 1.39 eV all of them do, a spread of 0.11 eV. The first polarisation lies at 23° from a and the last at 35° from a, 58° apart.", "Up to 8 eV, the mean ε₂, smoothed by 0.1 eV, has a peak of 14 at 2.5 eV.", "Light of 589 nm lies above the direct gap, so the index there is the real part of a complex one, which we haven't tested and which can change fast with the wavelength. The mean index doesn't rise from 656 nm to 486, where it is 3.96 and 3.28, so it has no Abbe number.", "Sunlight (AM1.5G) offers 53.7 mA/cm² above the band gap of 0.81 eV, of which a film 500 nm thick on a mirror, with no reflection at its front, absorbs 37.6 by direct transitions. With only the radiative loss of a perfect absorber with that gap, a film's efficiency would be 18.0%.", "Without the coupling, by the same functional and shift, absorption would reach 1 per μm at 1.48 eV, which is 0.41 eV above its band gap of 1.07 eV; the spread between polarisations would be 0.28 eV; at 589 nm the absorption would be 30 per μm and the index 4.36; a film's efficiency would be 23.4%.", "The coupling could be strong enough here to have inverted the bands, which this crystal's symmetry wouldn't show. If it has, this isn't an ordinary insulator's spectrum."]}, "run_times": {"this_property": ["r²SCAN single point, 2 runs (8 atoms): 21 s (36 k-points) and 52 s (150 k-points) on 4 vCPUs (Intel Xeon).", "r²SCAN single point with band energies (8 atoms, 80 k-points, bands at 163 k-points): 16 s on 16 vCPUs (Intel Xeon).", "r²SCAN single point with band energies, 2 runs (8 atoms, 80 k-points): 27 s (bands at 15 k-points) and 35 s (bands at 45 k-points) on 4 vCPUs (Intel Xeon).", "HSE06 single point with band energies (8 atoms, 60 k-points, bands at 7 k-points): 43 s on 16 vCPUs (Intel Xeon).", "r²SCAN+SOC single point with band energies (8 atoms, 60 k-points, with a search for the band edges over many further k-points): 25 s on 16 vCPUs (Intel Xeon).", "r²SCAN+SOC ground state and band symmetries (8 atoms, 4×4×4 k-mesh): 1.7 min on 16 vCPUs (Intel Xeon).", "r²SCAN+SOC single point with independent-particle optics (8 atoms, 144 k-points, 1,152-point k-mesh for the optics, 202 bands): 3.4 min on 16 vCPUs (AMD EPYC).", "r²SCAN single point with independent-particle optics (8 atoms, 144 k-points, 1,152-point k-mesh for the optics, 101 bands): 94 s on 16 vCPUs (Intel Xeon).", "r²SCAN single point with independent-particle optics (8 atoms, 120 k-points, 60-point k-mesh for the optics, 101 bands, k·p interpolation between the k-points): 2.4 min on 4 vCPUs (Intel Xeon).", "Together these used 2.5 vCPU-hours."]}}